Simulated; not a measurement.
{"formula": "Zn2As2O7", "space_group": "C2/c", "property": "band gap", "method": {"name": "HSE06, without phonons or spin–orbit coupling, but for the values that name the coupling", "program": "dft", "known_error": "In our tests on crystals other than halides to which it gave 4 to 6 eV, HSE06 missed 14 measured band gaps by 0.4 eV on average, nearly always too narrow, and 28 edges of absorption by as much, either way."}, "notes": ["The remaining notes are on the crystal's structure and ground state.", "A crystal with this formula and space group has been made, but this one began from another, predicted structure, and needn't have the same arrangement of atoms."], "values": {"band_gap_eV": 4.17, "gap_type": "direct", "valence_top_at": "Γ", "conduction_bottom_at": "Γ", "least_direct_gap_eV": 4.17, "band_gap_with_spin_orbit_eV": 4.17}, "structure": {"cell": {"a": 7.063, "b": 8.388, "c": 9.681, "beta": 108.44}, "sites": [["Zn", "8f", 0.0351, 0.1848, 0.4834], ["As", "8f", 0.2084, 0.4969, 0.7042], ["O", "4e", 0, 0.565, 0.25], ["O", "8f", 0.1059, 0.0125, 0.6365], ["O", "8f", 0.172, 0.3409, 0.1022], ["O", "8f", 0.2472, 0.3353, 0.6136]], "relaxed_in": "r²SCAN", "starting_structure": "a calculated one from the Alexandria database"}, "ground_state": {"method": "r²SCAN", "program": "dft", "energy_above_hull_meV_per_atom": 1, "band_gap_eV": 2.78, "magnetic_order": "none"}, "notes_on_the_results": {"notes": ["Spin–orbit coupling doesn't change the gap in r²SCAN on this structure, and so is taken not to change HSE06's."]}, "run_times": {"this_property": ["HSE06 single point with band energies (22 atoms, 45 k-points, bands at 4 k-points): 29 s on 16 vCPUs (AMD EPYC).", "r²SCAN+SOC single point with band energies (22 atoms, 45 k-points, with a search for the band edges over many further k-points): 21 s on 16 vCPUs (AMD EPYC).", "Together these used 13 vCPU-minutes.", "Of these, the runs added for a study of the band edges with spin–orbit coupling (methods run: r²SCAN+SOC) used 5.6 vCPU-minutes.", "A calculation may also rest on runs that weren't added for it."]}}